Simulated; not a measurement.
{"material": "amorphous Nb₀.₈Y₀.₂O₂.₃ on Ga₂AsSb", "family": "amorphous insulators on silicon, germanium and other cubic channels", "design": {"channel": "Ga2AsSb", "host": "Nb", "guest": "Y", "share": 0.2, "nitrogen": 0}, "what": "one periodic stack of amorphous Nb₀.₈Y₀.₂O₂.₃ and Ga₂AsSb(001), with two interfaces", "formula": "Ga48Nb32Y8As20O104Sb20", "method": "A stack is periodic, with two abrupt interfaces on Ga₂AsSb(001), and has no native oxide, interlayer, hydrogen or fixed charge. Both of the channel's faces end in Ga. The insulator has just enough extra anions to take the electrons of the faces' cut bonds. The channel is an unstrained, ordered cell of eight atoms, and not a random alloy. The insulator was melted and quenched between the faces by the learned potential PET-MAD, with every mass set to 25 u, under restraints that keep the channel whole, its back bonds free of anions, the anions apart and the film unpolarised. Then r²SCAN relaxed it for up to about eight steps at one k-point, with the channel's inner planes held, and lined up the two sides by the potentials at their atoms. The insulator's edges are medians over 6 cells of the glass alone, which PET-MAD quenched and r²SCAN relaxed. They are from PBE0 with 1/ε∞ of exact exchange, in one snapshot of PET-MAD's zero-point and 300 K vibrations. The channel's edges are HSE06's at r²SCAN's lattice, with the valence edge raised as spin–orbit coupling raises r²SCAN's. The code is our DFT code, but for the channel's lattice and spin–orbit shift and the glass's ε∞, which are VASP's.", "check_against_measurements": {"summary": "This method failed its check, against internal photoemission from one group on 12 channels and photoemission from seven groups on silicon. Between channels, a change in the insulator's conduction edge over the channel's valence edge was 0.68 eV off (root mean square), where 0.5 was allowed and predicting no change gives 0.70. A change of insulator was 0.69 eV off for electrons, against 0.64, and 0.87 for holes, against 0.92. Without silica, both were about twice as far off as predicting no change. Against internal photoemission, the conduction edges of insulators other than silica lay 0.5 eV too low on silicon, on average, and 0.5 eV too high on germanium. Barriers for holes were 0.7 eV too high on average, and Al₂O₃'s and HfO₂'s on silicon 0.9 to 2.3 eV too high. Nine of the alloy channels weren't compared, SiGe among them. The channel's gap, which the barrier for electrons subtracts, is unchecked, as are the density, the permittivity and the bonds.", "properties": {}}, "caveats": ["The potential feels no long-range field, and it sets where the ions near the interface end up, and so the interface's dipole. Melting eight pairs again in r²SCAN moved their mean barriers by up to 0.7 eV, and the standard errors leave that out.", "A stack has a gap if r²SCAN gives it over 0.3 eV at its one k-point. The others are averaged in, and the mean is unsound if they are the majority.", "By our own rule, a cell is partly crystallised if its cations' strongest Bragg peak is over half a perfect crystal's. Glassy ones have 0.15 to 0.4 of it, and some lie between.", "The hybrid's gaps of these glasses can miss those of real films by about 2 eV either way. Silica's is 9.9 eV against a measured 8.9 (Afanas'ev and Stesmans, 2000)."], "this_stack": {"electron_barrier_ev": 1.137, "hole_barrier_ev": 3.761, "r2scan_gap_at_one_k_point_ev": 1.031}, "mean_of_all_stacks": {"electron_barrier_ev": 1.167, "hole_barrier_ev": 3.73, "percent_with_a_gap": 100.0}, "partly_crystallised": false, "strongest_bragg_peak_of_the_cations": 0.303, "mean_atom_of_the_channel_faces": {"bonds_to_insulator_anions": 2.062, "bonds_to_insulator_cations": 0.125, "bonds_along_the_face": 0.0, "share_with_under_four_bonds": 0.0}, "largest_force_left_ev_angstrom": 0.103, "quench_ps": 13.8, "structure_from_learned_potential": {"lattice_angstrom": [[11.814, 0.0, 0.0], [0.0, 11.814, 0.0], [0.0, 0.0, 36.371]], "sites_fractional": [["Ga", 0.0158, 0.0123, 0.4039], ["Ga", 0.2005, 0.2142, 0.4106], ["Ga", 0.9607, 0.4543, 0.4065], ["Ga", 0.2576, 0.7805, 0.4012], ["Ga", 0.4749, 0.9601, 0.4036], ["Ga", 0.7505, 0.2788, 0.4074], ["Ga", 0.5342, 0.5171, 0.3951], ["Ga", 0.7109, 0.7214, 0.4097], ["As", 0.1133, 0.3625, 0.3681], ["Sb", 0.3724, 0.1295, 0.3699], ["As", 0.1235, 0.8828, 0.3627], ["Sb", 0.3643, 0.6226, 0.3643], ["As", 0.6355, 0.3775, 0.3599], ["Sb", 0.8628, 0.1259, 0.3677], ["As", 0.6214, 0.8654, 0.3664], ["Sb", 0.8727, 0.6255, 0.3689], ["Ga", 0.0015, 0.2426, 0.3256], ["Ga", 0.2449, 0.0062, 0.3248], ["Ga", 0.0078, 0.7479, 0.3259], ["Ga", 0.2322, 0.4925, 0.326], ["Ga", 0.5089, 0.249, 0.3255], ["Ga", 0.7368, 0.9973, 0.3263], ["Ga", 0.5044, 0.7458, 0.3248], ["Ga", 0.7489, 0.5076, 0.3233], ["As", 0.125, 0.125, 0.2842], ["Sb", 0.375, 0.375, 0.2842], ["As", 0.125, 0.625, 0.2842], ["Sb", 0.375, 0.875, 0.2842], ["As", 0.625, 0.125, 0.2842], ["Sb", 0.875, 0.375, 0.2842], ["As", 0.625, 0.625, 0.2842], ["Sb", 0.875, 0.875, 0.2842], ["Ga", 0.0087, 0.0, 0.2436], ["Ga", 0.2413, 0.25, 0.2436], ["Ga", 0.0087, 0.5, 0.2436], ["Ga", 0.2413, 0.75, 0.2436], ["Ga", 0.5087, 0.0, 0.2436], ["Ga", 0.7413, 0.25, 0.2436], ["Ga", 0.5087, 0.5, 0.2436], ["Ga", 0.7413, 0.75, 0.2436], ["As", 0.125, 0.375, 0.203], ["Sb", 0.375, 0.125, 0.203], ["As", 0.125, 0.875, 0.203], ["Sb", 0.375, 0.625, 0.203], ["As", 0.625, 0.375, 0.203], ["Sb", 0.875, 0.125, 0.203], ["As", 0.625, 0.875, 0.203], ["Sb", 0.875, 0.625, 0.203], ["Ga", 0.0087, 0.25, 0.1624], ["Ga", 0.2413, 0.0, 0.1624], ["Ga", 0.0087, 0.75, 0.1624], ["Ga", 0.2413, 0.5, 0.1624], ["Ga", 0.5087, 0.25, 0.1624], ["Ga", 0.7413, 0.0, 0.1624], ["Ga", 0.5087, 0.75, 0.1624], ["Ga", 0.7413, 0.5, 0.1624], ["As", 0.125, 0.125, 0.1218], ["Sb", 0.375, 0.375, 0.1218], ["As", 0.125, 0.625, 0.1218], ["Sb", 0.375, 0.875, 0.1218], ["As", 0.625, 0.125, 0.1218], ["Sb", 0.875, 0.375, 0.1218], ["As", 0.625, 0.625, 0.1218], ["Sb", 0.875, 0.875, 0.1218], ["Ga", 0.0081, 0.0028, 0.0789], ["Ga", 0.2307, 0.2599, 0.0802], ["Ga", 0.0136, 0.5001, 0.0822], ["Ga", 0.2453, 0.7415, 0.0837], ["Ga", 0.5131, 0.9981, 0.0809], ["Ga", 0.7487, 0.2406, 0.0815], ["Ga", 0.5075, 0.5012, 0.0808], ["Ga", 0.7367, 0.7549, 0.0797], ["As", 0.1022, 0.3695, 0.04], ["Sb", 0.3755, 0.1285, 0.0445], ["As", 0.1349, 0.8657, 0.0444], ["Sb", 0.3623, 0.6156, 0.04], ["As", 0.6308, 0.3688, 0.0439], ["Sb", 0.8783, 0.132, 0.0341], ["As", 0.6207, 0.8761, 0.0363], ["Sb", 0.8881, 0.6373, 0.0435], ["Ga", 0.9441, 0.278, 0.9796], ["Ga", 0.2675, 0.9743, 0.0075], ["Ga", 0.0417, 0.7375, 0.0005], ["Ga", 0.2048, 0.5012, 0.0005], ["Ga", 0.5247, 0.2327, 0.0053], ["Ga", 0.7255, 0.0197, 0.9949], ["Ga", 0.4695, 0.7666, 0.0014], ["Ga", 0.7758, 0.4778, 0.0122], ["Nb", 0.3595, 0.8896, 0.9244], ["O", 0.8373, 0.202, 0.7875], ["O", 0.8917, 0.0258, 0.7323], ["O", 0.2111, 0.2466, 0.7933], ["O", 0.6502, 0.0007, 0.8549], ["Nb", 0.8832, 0.8536, 0.4764], ["O", 0.2734, 0.2211, 0.913], ["O", 0.3553, 0.2255, 0.5684], ["Nb", 0.1325, 0.9718, 0.5303], ["O", 0.8023, 0.9206, 0.8111], ["Nb", 0.1033, 0.636, 0.4718], ["O", 0.0825, 0.2666, 0.957], ["Nb", 0.4052, 0.4786, 0.8488], ["O", 0.7111, 0.5633, 0.974], ["O", 0.0449, 0.6568, 0.7726], ["O", 0.4832, 0.0305, 0.9065], ["O", 0.5115, 0.2708, 0.8895], ["O", 0.224, 0.0485, 0.8332], ["O", 0.2208, 0.3812, 0.5277], ["O", 0.5165, 0.0242, 0.5782], ["Nb", 0.6573, 0.9423, 0.5439], ["O", 0.6515, 0.216, 0.4441], ["Nb", 0.8908, 0.6572, 0.7732], ["Nb", 0.7841, 0.5191, 0.9319], ["O", 0.2555, 0.2772, 0.4571], ["O", 0.6031, 0.6212, 0.4232], ["O", 0.9289, 0.5809, 0.9193], ["O", 0.6531, 0.0444, 0.7772], ["O", 0.518, 1.0, 0.454], ["O", 0.1164, 0.6103, 0.9766], ["O", 0.5793, 0.4657, 0.8486], ["O", 0.0637, 0.7676, 0.8767], ["O", 0.9729, 0.141, 0.6062], ["O", 0.6985, 0.153, 0.9059], ["O", 0.3651, 0.8814, 0.8686], ["Y", 0.1467, 0.9027, 0.6245], ["O", 0.1756, 0.5873, 0.8993], ["O", 0.6503, 0.2187, 0.8311], ["Nb", 0.6758, 0.8559, 0.7869], ["O", 0.3593, 0.6329, 0.6592], ["O", 0.3891, 0.6673, 0.508], ["O", 0.9811, 0.2964, 0.7493], ["O", 0.3438, 0.7169, 0.737], ["O", 0.5321, 0.8582, 0.811], ["O", 0.9226, 0.9294, 0.4345], ["O", 0.4613, 0.483, 0.9136], ["Nb", 0.529, 0.656, 0.9149], ["O", 0.1686, 0.0723, 0.9847], ["O", 0.2275, 0.8, 0.807], ["O", 0.1841, 0.7391, 0.4446], ["O", 0.3744, 0.8577, 0.4248], ["Nb", 0.999, 0.1037, 0.651], ["O", 0.4159, 0.4258, 0.504], ["O", 0.7903, 0.9086, 0.517], ["O", 0.8553, 0.3677, 0.4283], ["O", 0.685, 0.6195, 0.9059], ["O", 0.4103, 0.3632, 0.8166], ["Y", 0.2886, 0.066, 0.7003], ["O", 0.6858, 0.9924, 0.6766], ["O", 0.0364, 0.524, 0.4456], ["O", 0.024, 0.9347, 0.8132], ["O", 0.1606, 0.6077, 0.5208], ["Nb", 0.3652, 0.3633, 0.9271], ["O", 0.511, 0.8242, 0.6831], ["O", 0.0173, 0.9503, 0.4987], ["O", 0.0284, 0.0685, 0.9141], ["O", 0.1569, 0.0772, 0.6542], ["O", 0.2118, 0.2287, 0.7152], ["Y", 0.2242, 0.6262, 0.7718], ["Nb", 0.372, 0.7647, 0.6906], ["Nb", 0.3476, 0.6749, 0.6091], ["O", 0.4582, 0.4053, 0.4228], ["O", 0.2091, 0.7357, 0.6079], ["Nb", 0.8665, 0.1769, 0.7326], ["O", 0.8653, 0.4128, 0.9748], ["O", 0.8019, 0.3799, 0.8398], ["O", 0.0249, 0.792, 0.9542], ["Nb", 0.3096, 0.5475, 0.5242], ["O", 0.926, 0.207, 0.6846], ["O", 0.431, 0.2007, 0.4937], ["Y", 0.5635, 0.9269, 0.634], ["O", 0.6087, 0.1219, 0.9777], ["O", 0.2694, 0.8772, 0.6764], ["O", 0.5188, 0.8125, 0.9156], ["O", 0.7242, 0.3872, 0.9109], ["O", 0.7894, 0.9807, 0.9504], ["O", 0.7109, 0.1862, 0.7214], ["O", 0.4143, 0.068, 0.6441], ["O", 0.856, 0.1139, 0.8589], ["O", 0.4741, 0.0611, 0.7192], ["O", 0.2123, 0.9955, 0.7512], ["Nb", 0.0667, 0.6662, 0.9228], ["Nb", 0.5651, 0.1342, 0.4765], ["O", 0.2626, 0.5315, 0.4629], ["O", 0.8718, 0.193, 0.9435], ["Nb", 0.1526, 0.1364, 0.9382], ["Nb", 0.4944, 0.9642, 0.8499], ["Nb", 0.6243, 0.0445, 0.7241], ["O", 0.1984, 0.4585, 0.7486], ["O", 0.4423, 0.0897, 0.8296], ["Nb", 0.1787, 0.9502, 0.7987], ["O", 0.1796, 0.1343, 0.5247], ["O", 0.6775, 0.8821, 0.7349], ["Nb", 0.2873, 0.246, 0.5211], ["Nb", 0.3502, 0.4052, 0.4578], ["O", 0.6894, 0.8947, 0.5911], ["O", 0.3014, 0.573, 0.8229], ["O", 0.8584, 0.4992, 0.7719], ["O", 0.9758, 0.7235, 0.4853], ["Y", 0.2612, 0.7193, 0.8624], ["O", 0.8717, 0.9065, 0.8855], ["O", 0.6451, 0.0935, 0.518], ["O", 0.2672, 0.9916, 0.5853], ["O", 0.9663, 0.9434, 0.6559], ["Nb", 0.1518, 0.3118, 0.7529], ["O", 0.5493, 0.8582, 0.5224], ["O", 0.3531, 0.552, 0.5745], ["O", 0.0338, 0.3841, 0.8161], ["O", 0.7203, 0.7104, 0.7837], ["O", 0.8752, 0.7365, 0.7291], ["O", 0.2814, 0.4261, 0.9631], ["O", 0.4363, 0.6473, 0.8718], ["Nb", 0.66, 0.3442, 0.8635], ["Nb", 0.7466, 0.0921, 0.8238], ["O", 0.0684, 0.9107, 0.5713], ["Y", 0.3109, 0.2191, 0.8423], ["O", 0.4699, 0.2716, 0.9582], ["Nb", 0.9001, 0.3642, 0.7983], ["Nb", 0.8607, 0.0688, 0.9141], ["Nb", 0.9469, 0.842, 0.848], ["O", 0.2615, 0.0063, 0.9254], ["O", 0.3789, 0.8871, 0.9806], ["Y", 0.4047, 0.8362, 0.4849], ["O", 0.2572, 0.8949, 0.512], ["Nb", 0.3836, 0.0862, 0.5947], ["O", 0.4486, 0.7892, 0.6072], ["O", 0.4889, 0.6585, 0.9647], ["O", 0.8933, 0.711, 0.8249], ["O", 0.3012, 0.3907, 0.8764], ["O", 0.1161, 0.101, 0.4277], ["O", 0.7636, 0.7798, 0.4535], ["Nb", 0.5584, 0.1564, 0.9242], ["O", 0.2633, 0.7714, 0.9229], ["Y", 0.8368, 0.885, 0.6977]]}, "structure_after_r2scan": {"lattice_angstrom": [[11.814, 0.0, 0.0], [0.0, 11.814, 0.0], [0.0, 0.0, 36.371]], "sites_fractional": [["Ga", 0.0181, 0.0092, 0.4028], ["Ga", 0.2013, 0.2143, 0.4105], ["Ga", 0.9674, 0.4536, 0.4053], ["Ga", 0.2612, 0.7804, 0.4009], ["Ga", 0.4767, 0.9649, 0.4016], ["Ga", 0.756, 0.2812, 0.4056], ["Ga", 0.5314, 0.5134, 0.3947], ["Ga", 0.7108, 0.7175, 0.4086], ["As", 0.1151, 0.3596, 0.3673], ["Sb", 0.3729, 0.1325, 0.3695], ["As", 0.1262, 0.8813, 0.3622], ["Sb", 0.3643, 0.6212, 0.3646], ["As", 0.6368, 0.3778, 0.3593], ["Sb", 0.8634, 0.1229, 0.3677], ["As", 0.6219, 0.8645, 0.3661], ["Sb", 0.8763, 0.6257, 0.3694], ["Ga", 0.0009, 0.2411, 0.3252], ["Ga", 0.2462, 0.0073, 0.3245], ["Ga", 0.0082, 0.7477, 0.3255], ["Ga", 0.2321, 0.4918, 0.3257], ["Ga", 0.5096, 0.2494, 0.325], ["Ga", 0.7367, 0.9966, 0.3258], ["Ga", 0.5032, 0.7445, 0.3246], ["Ga", 0.7512, 0.5098, 0.3233], ["As", 0.125, 0.125, 0.2842], ["Sb", 0.375, 0.375, 0.2842], ["As", 0.125, 0.625, 0.2842], ["Sb", 0.375, 0.875, 0.2842], ["As", 0.625, 0.125, 0.2842], ["Sb", 0.875, 0.375, 0.2842], ["As", 0.625, 0.625, 0.2842], ["Sb", 0.875, 0.875, 0.2842], ["Ga", 0.0087, 0.0, 0.2436], ["Ga", 0.2413, 0.25, 0.2436], ["Ga", 0.0087, 0.5, 0.2436], ["Ga", 0.2413, 0.75, 0.2436], ["Ga", 0.5087, 0.0, 0.2436], ["Ga", 0.7413, 0.25, 0.2436], ["Ga", 0.5087, 0.5, 0.2436], ["Ga", 0.7413, 0.75, 0.2436], ["As", 0.125, 0.375, 0.203], ["Sb", 0.375, 0.125, 0.203], ["As", 0.125, 0.875, 0.203], ["Sb", 0.375, 0.625, 0.203], ["As", 0.625, 0.375, 0.203], ["Sb", 0.875, 0.125, 0.203], ["As", 0.625, 0.875, 0.203], ["Sb", 0.875, 0.625, 0.203], ["Ga", 0.0087, 0.25, 0.1624], ["Ga", 0.2413, 0.0, 0.1624], ["Ga", 0.0087, 0.75, 0.1624], ["Ga", 0.2413, 0.5, 0.1624], ["Ga", 0.5087, 0.25, 0.1624], ["Ga", 0.7413, 0.0, 0.1624], ["Ga", 0.5087, 0.75, 0.1624], ["Ga", 0.7413, 0.5, 0.1624], ["As", 0.125, 0.125, 0.1218], ["Sb", 0.375, 0.375, 0.1218], ["As", 0.125, 0.625, 0.1218], ["Sb", 0.375, 0.875, 0.1218], ["As", 0.625, 0.125, 0.1218], ["Sb", 0.875, 0.375, 0.1218], ["As", 0.625, 0.625, 0.1218], ["Sb", 0.875, 0.875, 0.1218], ["Ga", 0.0081, 0.0031, 0.0789], ["Ga", 0.2305, 0.26, 0.0808], ["Ga", 0.0131, 0.5012, 0.0821], ["Ga", 0.2467, 0.7401, 0.0832], ["Ga", 0.5139, 0.9987, 0.0815], ["Ga", 0.7486, 0.2406, 0.0815], ["Ga", 0.5066, 0.5024, 0.0809], ["Ga", 0.738, 0.7545, 0.0797], ["As", 0.1012, 0.3674, 0.0397], ["Sb", 0.3782, 0.1311, 0.0453], ["As", 0.1355, 0.8667, 0.0437], ["Sb", 0.365, 0.6158, 0.038], ["As", 0.631, 0.3706, 0.0438], ["Sb", 0.8778, 0.1321, 0.0332], ["As", 0.6215, 0.8779, 0.0358], ["Sb", 0.8896, 0.6391, 0.0422], ["Ga", 0.9391, 0.2768, 0.9787], ["Ga", 0.272, 0.9774, 0.009], ["Ga", 0.0422, 0.7404, 0.9993], ["Ga", 0.2075, 0.4981, 0.001], ["Ga", 0.5255, 0.2357, 0.0059], ["Ga", 0.7247, 0.0195, 0.9942], ["Ga", 0.4713, 0.7721, 0.0013], ["Ga", 0.775, 0.4801, 0.0122], ["Nb", 0.3529, 0.8854, 0.9246], ["O", 0.8425, 0.191, 0.7894], ["O", 0.9002, 0.0123, 0.7346], ["O", 0.23, 0.2451, 0.7939], ["O", 0.6597, 0.9891, 0.8595], ["Nb", 0.8859, 0.8449, 0.4748], ["O", 0.2757, 0.2131, 0.9143], ["O", 0.3543, 0.2071, 0.5636], ["Nb", 0.1297, 0.972, 0.5313], ["O", 0.8078, 0.9054, 0.8129], ["Nb", 0.1115, 0.6291, 0.4711], ["O", 0.077, 0.2639, 0.9556], ["Nb", 0.4098, 0.4707, 0.8493], ["O", 0.7081, 0.5649, 0.9738], ["O", 0.0603, 0.6444, 0.773], ["O", 0.4805, 0.0239, 0.9109], ["O", 0.4988, 0.2656, 0.89], ["O", 0.2359, 0.0443, 0.8297], ["O", 0.2443, 0.3752, 0.5238], ["O", 0.5186, 0.018, 0.5767], ["Nb", 0.663, 0.9446, 0.5419], ["O", 0.6575, 0.2196, 0.4434], ["Nb", 0.9067, 0.6439, 0.7754], ["Nb", 0.7855, 0.5203, 0.9329], ["O", 0.2535, 0.2698, 0.4578], ["O", 0.6047, 0.6161, 0.422], ["O", 0.9305, 0.5837, 0.9206], ["O", 0.6612, 0.0314, 0.7786], ["O", 0.5157, 0.0129, 0.4529], ["O", 0.1177, 0.6072, 0.9767], ["O", 0.5842, 0.4529, 0.8521], ["O", 0.0723, 0.7644, 0.8768], ["O", 0.9741, 0.1394, 0.6109], ["O", 0.6899, 0.1681, 0.9033], ["O", 0.3554, 0.876, 0.8682], ["Y", 0.1509, 0.8928, 0.6253], ["O", 0.1748, 0.5789, 0.8975], ["O", 0.6466, 0.2074, 0.8314], ["Nb", 0.6871, 0.8382, 0.788], ["O", 0.3696, 0.6237, 0.6578], ["O", 0.3943, 0.6857, 0.5057], ["O", 0.9986, 0.2794, 0.7549], ["O", 0.362, 0.7052, 0.7353], ["O", 0.547, 0.8418, 0.8144], ["O", 0.9289, 0.922, 0.434], ["O", 0.4572, 0.4861, 0.9133], ["Nb", 0.5337, 0.6588, 0.9108], ["O", 0.1771, 0.0759, 0.9845], ["O", 0.2371, 0.7912, 0.8051], ["O", 0.1924, 0.7339, 0.4445], ["O", 0.3769, 0.8628, 0.4232], ["Nb", 0.0074, 0.0959, 0.6546], ["O", 0.4431, 0.4508, 0.5021], ["O", 0.7942, 0.9089, 0.5148], ["O", 0.8607, 0.3682, 0.4267], ["O", 0.6878, 0.619, 0.9042], ["O", 0.4223, 0.3562, 0.8169], ["Y", 0.3009, 0.0559, 0.6997], ["O", 0.6975, 0.9819, 0.6775], ["O", 0.0494, 0.516, 0.4444], ["O", 0.0335, 0.9279, 0.8134], ["O", 0.1734, 0.6029, 0.5191], ["Nb", 0.3656, 0.3618, 0.9267], ["O", 0.527, 0.813, 0.6812], ["O", 0.0212, 0.9382, 0.4992], ["O", 0.0246, 0.0649, 0.9159], ["O", 0.1653, 0.0677, 0.6548], ["O", 0.2277, 0.2189, 0.715], ["Y", 0.2398, 0.6172, 0.7705], ["Nb", 0.3876, 0.7547, 0.689], ["Nb", 0.3533, 0.6721, 0.6083], ["O", 0.4538, 0.3977, 0.4214], ["O", 0.2116, 0.7265, 0.608], ["Nb", 0.8778, 0.1638, 0.7368], ["O", 0.8641, 0.4142, 0.9746], ["O", 0.8024, 0.3645, 0.8416], ["O", 0.0366, 0.7939, 0.9524], ["Nb", 0.3309, 0.557, 0.5204], ["O", 0.9434, 0.199, 0.6898], ["O", 0.4336, 0.2245, 0.4904], ["Y", 0.5722, 0.9251, 0.6333], ["O", 0.6086, 0.125, 0.978], ["O", 0.2831, 0.8672, 0.6759], ["O", 0.5275, 0.8163, 0.903], ["O", 0.7237, 0.3892, 0.9124], ["O", 0.7811, 0.9844, 0.9482], ["O", 0.7241, 0.173, 0.7226], ["O", 0.4238, 0.0648, 0.6437], ["O", 0.8574, 0.112, 0.8591], ["O", 0.4869, 0.0475, 0.7189], ["O", 0.217, 0.9855, 0.7497], ["Nb", 0.074, 0.6591, 0.9244], ["Nb", 0.5676, 0.1445, 0.4755], ["O", 0.2743, 0.5201, 0.4628], ["O", 0.8669, 0.1969, 0.9409], ["Nb", 0.1517, 0.136, 0.9386], ["Nb", 0.5026, 0.9356, 0.8553], ["Nb", 0.6368, 0.0323, 0.7251], ["O", 0.207, 0.4494, 0.7475], ["O", 0.455, 0.0654, 0.8359], ["Nb", 0.1872, 0.9413, 0.7975], ["O", 0.1548, 0.1373, 0.5268], ["O", 0.6889, 0.8707, 0.7359], ["Nb", 0.2776, 0.2313, 0.5178], ["Nb", 0.3638, 0.3924, 0.4609], ["O", 0.6943, 0.8963, 0.5891], ["O", 0.3038, 0.5615, 0.8224], ["O", 0.8779, 0.4847, 0.7751], ["O", 0.9797, 0.7146, 0.4826], ["Y", 0.2614, 0.7095, 0.8615], ["O", 0.8798, 0.9023, 0.8854], ["O", 0.6433, 0.0971, 0.5172], ["O", 0.2714, 0.9827, 0.5866], ["O", 0.9752, 0.9346, 0.6579], ["Nb", 0.1671, 0.3011, 0.7529], ["O", 0.5565, 0.8622, 0.5195], ["O", 0.3673, 0.5579, 0.5718], ["O", 0.0378, 0.3647, 0.8248], ["O", 0.7309, 0.6938, 0.7844], ["O", 0.8883, 0.7253, 0.7314], ["O", 0.2796, 0.4214, 0.9627], ["O", 0.4416, 0.6414, 0.8676], ["Nb", 0.6646, 0.3304, 0.8664], ["Nb", 0.7399, 0.0803, 0.8264], ["O", 0.0694, 0.9098, 0.5731], ["Y", 0.3302, 0.2077, 0.8434], ["O", 0.4715, 0.2741, 0.9584], ["Nb", 0.9109, 0.3489, 0.8026], ["Nb", 0.8614, 0.0698, 0.913], ["Nb", 0.9559, 0.8368, 0.8488], ["O", 0.2457, 0.99, 0.9234], ["O", 0.3789, 0.8913, 0.9798], ["Y", 0.407, 0.8531, 0.4829], ["O", 0.2648, 0.917, 0.5117], ["Nb", 0.3873, 0.0787, 0.5941], ["O", 0.4492, 0.7915, 0.6085], ["O", 0.4962, 0.6848, 0.9595], ["O", 0.9067, 0.7016, 0.8254], ["O", 0.3034, 0.3819, 0.8758], ["O", 0.1175, 0.0987, 0.4264], ["O", 0.7637, 0.7759, 0.4526], ["Nb", 0.5541, 0.1543, 0.9256], ["O", 0.2717, 0.7554, 0.9234], ["Y", 0.8478, 0.8708, 0.6993]]}, "definitions": "The barrier for holes is the channel's valence edge less the insulator's, and that for electrons is the insulator's conduction edge less the channel's. By our own rule, the glass's valence edge passes over one filled level for every 20 anions, which in oxides usually puts it 0.2 to 0.7 eV under the highest, and with nitrogen can put it further. Its conduction edge passes over up to as many empty levels that are spread over fewer than ten atoms.", "run_times": ["r²SCAN and HSE06 on the channel's crystal in our DFT code (8 atoms): 91 s on 16 vCPUs (AMD EPYC).", "melt, quench and vibrations of the glass with PET-MAD, 6 runs (99 atoms): 2,454 to 2,585 s each on 4 vCPUs (AMD EPYC).", "r²SCAN relaxation of the glass in our DFT code, 6 runs (99 atoms): 217 to 1,347 s each on 16 vCPUs (AMD EPYC, Intel Xeon).", "levels of the glass in our DFT code, once with HSE06 and twice with dielectric-dependent PBE0, 6 runs (99 atoms): 314 to 1,065 s each on 16 vCPUs (AMD EPYC, Intel Xeon).", "melt and quench of the insulator on the channel with PET-MAD, 10 runs (232 atoms): 1,134 to 1,478 s each on 16 vCPUs (AMD EPYC).", "r²SCAN relaxation of the stack in our DFT code, 10 runs (232 atoms): 359 to 1,336 s each on 16 vCPUs (AMD EPYC, Intel Xeon)."]}